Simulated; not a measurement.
{"formula": "C2H5NaO6P2Zn", "space_group": "P2_1/c", "property": "band gap", "method": {"name": "HSE06, without phonons or spin–orbit coupling, but for the values that name the coupling", "program": "dft"}, "notes": ["Coordinates of k are in the reciprocal axes of the conventional cell."], "values": {"band_gap_eV": 6.58, "gap_type": "indirect", "valence_top_at": "zone-boundary point k = (0.5, 0, 0)", "conduction_bottom_at": "Γ", "least_direct_gap_eV": 6.75, "least_direct_gap_at": "Γ", "band_gap_with_spin_orbit_eV": 6.58}, "structure": {"cell": {"a": 5.235, "b": 16.1, "c": 9.866, "beta": 120.79}, "sites": [["Na", "4e", 0.2431, 0.1501, 0.3197], ["Zn", "4e", 0.4801, 0.6882, 0.3931], ["H", "4e", 0.0944, 0.5623, 0.5933], ["H", "4e", 0.2216, 0.6097, 0.7775], ["H", "4e", 0.2348, 0.5122, 0.9753], ["H", "4e", 0.2665, 0.1233, 0.675], ["H", "4e", 0.3825, 0.093, 0.869], ["C", "4e", 0.2525, 0.6078, 0.6759], ["C", "4e", 0.4265, 0.0842, 0.7727], ["P", "4e", 0.1563, 0.7082, 0.5811], ["P", "4e", 0.3345, 0.5231, 0.2192], ["O", "4e", 0.0152, 0.5382, 0.1723], ["O", "4e", 0.1478, 0.2355, 0.9459], ["O", "4e", 0.1476, 0.7005, 0.4231], ["O", "4e", 0.3802, 0.5425, 0.0753], ["O", "4e", 0.3987, 0.7309, 0.19], ["O", "4e", 0.4336, 0.0756, 0.1447]], "relaxed_in": "r²SCAN+rVV10", "starting_structure": "a measured one from the Crystallography Open Database"}, "ground_state": {"method": "r²SCAN+rVV10", "program": "dft", "energy_above_hull_meV_per_atom": 30, "band_gap_eV": 5.38, "magnetic_order": "none"}, "notes_on_the_results": {"notes": ["Spin–orbit coupling doesn't change the gap in r²SCAN on this structure, and so is taken not to change HSE06's."], "on_the_method": {"known_error": "In our tests on 19 crystals other than halides to which it gave over 6 eV, HSE06 missed the measured gap, mostly an edge of absorption, by 0.65 eV on average, and was usually too narrow."}}, "run_times": {"this_property": ["HSE06 single point with band energies (68 atoms, 8 k-points, bands at 4 k-points): 33 s on 32 vCPUs (AMD EPYC).", "r²SCAN single point, 2 runs (68 atoms): 12 s (12 k-points) and 19 s (56 k-points) on 16 vCPUs (AMD EPYC).", "r²SCAN single point with band energies, 3 runs (68 atoms, 12 k-points): from 13 s (bands at 10 k-points) to 27 s (bands at 47 k-points) on 16 vCPUs (AMD EPYC), summing to 55 s.", "r²SCAN+SOC single point with band energies (68 atoms, 12 k-points, with a search for the band edges over many further k-points): 45 s on 16 vCPUs (AMD EPYC).", "Together these used 53 vCPU-minutes.", "Of these, the runs added for a study of the band edges with spin–orbit coupling (methods run: r²SCAN, r²SCAN+SOC) used 35 vCPU-minutes.", "A calculation may also rest on runs that weren't added for it."]}}